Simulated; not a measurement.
{"formula": "Pd2HfAl", "space_group": "Fm-3m", "property": "relaxed structure and ground state", "method": {"name": "LAK", "program": "VASP 6.6.1", "in_general": "The crystal is relaxed with density functional theory in VASP, a plane-wave PAW code, using LAK, a meta-GGA functional, with spin. DFT starts from a learned potential's guess (PET-MAD or PET-OMat) where that lies near the starting structure, and from the starting structure too where the guess goes far. A few collinear magnetic orders are tried wherever a moment survives, and the relaxation keeps the starting symmetry unless such an order lowers it. All this is at 0 K, for perfectly ordered crystals, without zero-point energy, spin–orbit coupling, a Hubbard U or long-range dispersion forces. VASP gives the energies, forces and stresses, and our own optimiser moves the atoms and the cell, with the stress corrected for the finite cutoff."}, "structure": {"cell": {"a": 6.466}, "sites": [["Pd", "8c", 0.25, 0.25, 0.25], ["Hf", "4a", 0, 0, 0], ["Al", "4b", 0.5, 0.5, 0.5]], "relaxed_in": "LAK", "starting_structure": "a calculated one from the Materials Project", "before_relaxation": {"space_group": "Fm-3m", "cell": {"a": 6.379}, "sites": [["Pd", "8c", 0.25, 0.25, 0.25], ["Hf", "4a", 0, 0, 0], ["Al", "4b", 0.5, 0.5, 0.5]]}}, "values": {"volume_Å3_per_atom": 16.9, "density_g_per_cm3": 10.28, "formation_energy_eV_per_atom": -0.707, "band_gap_eV": 0.0, "magnetic_order": "none"}, "notes_on_the_results": {"notes": ["Relaxed Pd₂HfAl: space group Fm-3m, 4 atoms in the primitive cell, 16.90 Å³ per atom, 10.28 g/cm³", "Neighbours: Pd has 4 Hf at 2.80 Å, 4 Al at 2.80 Å and 6 Pd at 3.23 Å. Hf has 8 Pd at 2.80 Å and 6 Al at 3.23 Å. Al has 8 Pd at 2.80 Å and 6 Hf at 3.23 Å.", "Formation energy: −0.707 eV per atom, from fcc Pd (space group Fm-3m, ferromagnetic in LAK, unlike the real metal), hcp Hf (space group P6_3/mmc) and fcc Al (space group Fm-3m).", "Magnetism: no moments. No lower state came from starting with parallel spins.", "Band gap (LAK): none, so it is a metal. The density of states at the Fermi level, averaged over about 0.1 eV, is 0.54 per eV per atom."]}, "run_times": {"this_calculation": ["VASP, LAK single point, 3 runs (4 atoms, light settings): from 36 s (7×7×7 k-mesh) to 71 s (7×7×7 k-mesh, spin-polarised) on 4 vCPUs (AMD EPYC), summing to 2.6 min.", "The learned potential PET-OMat, finite-difference Hessian to precondition DFT's relaxation, 2 runs (4 atoms): 7 s each on 4 vCPUs (Intel Xeon).", "VASP, LAK relaxation (4 atoms, 7×7×7 k-mesh, 4 steps): 3.5 min on 4 vCPUs (AMD EPYC).", "VASP, LAK relaxation (4 atoms, 12×12×12 k-mesh, 3 steps): 4.1 min on 16 vCPUs (AMD EPYC).", "VASP, LAK single point with band energies (4 atoms, 9×9×9 k-mesh, bands at 72 k-points): 2.0 min on 4 vCPUs (AMD EPYC).", "Together these used 99 vCPU-minutes."]}}